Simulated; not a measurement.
{"formula": "NaHSO4·H2O", "space_group": "Cc", "property": "spin–orbit splittings at the band edges", "method": {"name": "r²SCAN with spin–orbit coupling", "program": "dft", "known_error": "In our tests on 11 semiconductors with no atom heavier than tellurium, r²SCAN's split-off energies were typically 5% under the measured ones (in Carrier and Wei, arXiv:cond-mat/0403409), while its gaps are usually too narrow, and its spin splittings have had only one test against measurement (Sakano et al., arXiv:1205.3005)."}, "notes": ["The bands, and so the gap, were made self-consistent with spin–orbit coupling, with no atom moved.", "The remaining notes are on the crystal's structure and ground state.", "The gap in r²SCAN is typically 20 to 30% too narrow, by our tests."], "values": {"r²SCAN_gap_without_the_coupling_eV": 6.25, "r²SCAN_gap_with_the_coupling_eV": 6.25, "valence_top_at": "Γ", "conduction_bottom_at": "Γ", "valence_spin_splitting_meV": 0, "valence_spin_splitting_coefficient_α_eV_Å": "under 0.05", "conduction_spin_splitting_meV": 0, "conduction_spin_splitting_coefficient_α_eV_Å": "under 0.05"}, "structure": {"cell": {"a": 7.78, "b": 7.724, "c": 7.972, "beta": 117.27}, "sites": [["Na", "4a", 0, 0.0269, 0], ["H", "4a", 0.0531, 0.2599, 0.2955], ["H", "4a", 0.342, 0.3016, 0.7125], ["H", "4a", 0.3827, 0.0402, 0.4963], ["S", "4a", 0.0174, 0.3818, 0.7487], ["O", "4a", 0.0895, 0.2417, 0.6767], ["O", "4a", 0.1592, 0.4815, 0.3383], ["O", "4a", 0.3399, 0.0321, 0.0749], ["O", "4a", 0.4291, 0.1797, 0.3651], ["O", "4a", 0.4729, 0.3433, 0.7513]], "relaxed_in": "r²SCAN", "starting_structure": "a measured one from the Crystallography Open Database"}, "ground_state": {"method": "r²SCAN", "program": "dft", "energy_above_hull_meV_per_atom": 0, "magnetic_order": "none"}, "notes_on_the_results": {"notes": ["Without the coupling, neither edge is a threefold level that lies clear of the other bands, so no split-off energy is given.", "Spins at the valence edge: the band's two branches lie within 1 meV of each other. Near Γ they have no splitting that is linear in k, or one with a coefficient under 0.05 eV Å.", "Spins at the conduction edge: the band's two branches lie within 1 meV of each other. Near Γ they have no splitting that is linear in k, or one with a coefficient under 0.05 eV Å."]}, "run_times": {"this_property": ["r²SCAN+SOC single point with band energies (20 atoms, 45 k-points, with a search for the band edges over many further k-points): 32 s on 16 vCPUs (AMD EPYC)."]}}